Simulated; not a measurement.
{"title": "On bare β-Ga₂O₃(010), one Ga atom takes 1 SCH₃", "sort": "removal by an acid", "process": "A model of a step in thermal atomic layer etching. Materials and reagents are varied systematically, so this pair needn't be a known or workable etch.", "surface": "bare β-Ga₂O₃(010). The reacting atom is one of the top Ga atoms, chosen for its low coordination. It starts with 3 O as neighbours.", "notation": "Each energy is that of its equation's right side less the left, so it's negative where energy is released. What isn't in square brackets is a gas.", "series": [{"series": "On oxides, a metal atom takes 1 SCH₃", "what_changes": "the surface", "here": "bare β-Ga₂O₃(010)"}, {"series": "On bare β-Ga₂O₃(010), one Ga atom takes 1 of an anionic ligand", "what_changes": "the ligand", "here": "SCH₃"}, {"series": "On bare β-Ga₂O₃(010), one Ga atom takes one SCH₃ after another", "what_changes": "their number", "here": 1}], "method": {"slab": "The slab was cut from the bulk crystal, with 6 planes, of which the lowest 2 are held. Its back is bare and relaxed. For this record DFT relaxed all but the 40 held atoms of the slab's 120 (Ga₄₈O₇₂), in a periodic cell of 11.59 by 12.21 Å at 104° (1.37 nm²) that is 27.5 Å high.", "dft": "Plane-wave PAW DFT in our DFT code, with a cutoff of 570 eV (around which the plane waves fade out), the Γ point alone, Gaussian smearing of 0.02 eV and a dipole correction. Each gas is one molecule in a box, at the same cutoff. Structures were converged on r²SCAN+rVV10's own forces, to 0.03 eV/Å unless a doubt says otherwise, by our optimiser, in which a learned potential only chooses the next point. Each energy is then a single point with a search for lower electronic states, magnetic ones included. The values in HSE06-D3(BJ), rev-vdW-DF2, RPBE and ωB97M-V are such single points on r²SCAN+rVV10's structures, and not those methods' own minima or saddles. RPBE has no dispersion term, so can put a state that dispersion binds, as it does a large adsorbed molecule, far too high.", "search": "Each changed surface was searched with the potential PET-MAD-S 1.6, learned from r²SCAN without spin, with D3(BJ) added, in 432 relaxations from random starts, short hot dynamics, ligands placed anew, hops of anions and hops of protons. Only forms in which every ligand is whole and bonded to the reacting atom, and no other metal atom has moved by over 1.6 Å, were counted. Those counts include a deeper search, from new starts and with more moves of anions, for the surface with 1 SCH₃ on its Ga atom and 1 H on its O atoms. Molecules' shapes and spins were searched with the learned potential OrbMol-v2. DFT relaxed the lowest one or few of each, and its own lowest is given. A lower form may exist."}, "known_errors": ["This sort missed our check against whether acetylacetone etches oxide powders continuously, a little or not at all, which tests only an order. Over 9 cases, the energy of an atom's whole removal from one flat face in r²SCAN+rVV10 put 7 of 20 like pairs (35%) in the measured order, where the mark was 75% and chance gives 50%. So these energies alone don't tell which oxides an acid etches. No other acid was tested. Split afterwards, 4 of 6 pairs of one valence were right, but only 3 of the other 14. The likely reason is that these energies lack the entropy of the gas that is used up, and so favour a metal that takes more ligands.", "A search with twice the effort and another seed led DFT to a form of one of the changed surfaces over 0.1 eV lower in 11 of 46 repeated cases (by up to 1.33 eV). Those repeats were made without any deeper search. On halides, slabs with 1.5 to 2.1 times the atoms changed 12 cases' energies by 0.076 eV on average (2.1% of their mean size), and by at most 0.22. VASP, on the same structures and where it found the same total moments, changed 26 cases' energies by 0.035 eV on average (1.3% of their mean size), and by at most 0.18. A finer k-mesh changed 24 cases' energies by 0.007 eV on average (0.2% of their mean size), and by at most 0.08.", "With two or more ligands on the atom, one search alone can miss a far lower form. ", "Molecules and crystals passed our check of the changes between like cases, against measured or tabulated enthalpies, which include the vibrations that these energies lack. r²SCAN+rVV10's mean errors, with their shares of the enthalpies' mean size, were 0.17 eV (5%) for 19 sublimations of halides, 0.10 eV (9%) for 13 gaseous dimers and adducts, 0.31 eV (33%) for 9 gas reactions that each exchange two to four F for Cl (half of it from InF₃ alone) and 0.33 eV (35%) for 4 reactions that form gaseous acetylacetonates. In the first two groups its values mostly lie above the enthalpies. On r²SCAN+rVV10's structures the four shares were 4, 8, 50 and 52% in HSE06-D3(BJ); 11, 10, 39 and 46% in rev-vdW-DF2; 43, 42, 41 and 53% in RPBE; 4, 5, 35 and 24% in ωB97M-V.", "Energies are electronic ones, extrapolated to no smearing, with no zero-point, thermal or entropy terms and no spin–orbit coupling. They hold for this slab and coverage, and the slab's size wasn't varied for this case.", "These are differences between minima. No barrier was calculated, nor any decomposition of the ligands, and each gas is the one written molecule, though some would condense or form larger ones."], "values": [{"quantity": "energy to take up the last ligand from its acid", "definition": "[the starting surface] + CH₃SH → [the surface with 1 SCH₃ on its Ga atom and 1 H on its O atoms]", "eV": {"r²SCAN+rVV10": -3.32, "HSE06-D3(BJ)": -3.41, "rev-vdW-DF2": -3.01, "RPBE": -2.26, "ωB97M-V": -3.24}, "agreement": "The 4 methods with dispersion agree on the sign, and span 0.40 eV, or 12% of r²SCAN+rVV10's value. RPBE, without dispersion, has the same sign as r²SCAN+rVV10."}], "states": {"about": "All of these are r²SCAN+rVV10's, unless a key names another method. An atom's number is its place in the cell, and a bonded neighbour is any atom within about 1.3 times the sum of the covalent radii. A slab's gap and edges are those of the whole thin slab at its k-points, surface states and underside included, so they aren't the material's own. The dipole is the whole cell's, and is positive where its positive end is on top. Numbers differ from state to state. Positions are those of the reacting atom, its ligands and their bonded neighbours, or of the atoms around a vacancy, with the vacuum along +z.", "each": [{"state": "the starting surface", "formula": "Ga₄₈O₇₂", "bonded_neighbours_Å": {"Ga104": "O111 1.73, O116 1.79, O98 1.83"}, "bonds_that_tie_it_to_the_surface_Å": {"Ga104": [1.73, 1.79, 1.83]}, "bader_charges_e": {"Ga104": 1.85}, "gap_eV": {"r²SCAN+rVV10": 1.92, "HSE06-D3(BJ)": 3.11}, "band_edges_from_the_vacuum_eV": {"r²SCAN+rVV10": {"highest_filled": -6.41, "lowest_empty": -4.48}, "HSE06-D3(BJ)": {"highest_filled": -7.19, "lowest_empty": -4.08}}, "dipole_e_Å": 0.0, "positions_Å": "O98 4.44 11.78 12.22; Ga104 4.29 10.41 13.43; O111 2.68 9.92 13.80; O116 5.84 9.57 13.76"}, {"state": "the surface with 1 SCH₃ on its Ga atom and 1 H on its O atoms", "formula": "Ga₄₈CH₄SO₇₂", "other_starts_relaxed_by_dft_lie_higher_by_eV": [0.0, 0.0, 0.0], "bonded_neighbours_Å": {"Ga104": "O111 1.78, O116 1.86, O98 1.88, S121 2.36", "H126": "O120 1.05"}, "bonds_that_tie_it_to_the_surface_Å": {"Ga104": [1.78, 1.86, 1.88]}, "ligands'_bonds_to_metal_atoms_Å": ["SCH₃: S121–Ga102 2.34, S121–Ga104 2.36"], "rise_from_its_starting_place_Å": 0.37, "bader_charges_e": {"Ga104": 1.81, "S121": -0.44, "sum over the ligands": -0.34}, "gap_eV": {"r²SCAN+rVV10": 1.89, "HSE06-D3(BJ)": 3.07}, "band_edges_from_the_vacuum_eV": {"r²SCAN+rVV10": {"highest_filled": -5.79, "lowest_empty": -3.9}, "HSE06-D3(BJ)": {"highest_filled": -6.58, "lowest_empty": -3.5}}, "dipole_e_Å": 0.46, "positions_Å": "O98 4.44 11.84 12.25; Ga102 7.08 12.90 13.81; Ga104 4.49 10.80 13.81; O111 2.90 10.02 13.89; O116 5.86 9.54 13.64; O120 8.48 5.84 13.76; S121 5.71 11.96 15.46; C122 6.59 10.60 16.30; H123 7.25 10.09 15.60; H124 7.16 11.06 17.11; H125 5.85 9.92 16.71; H126 7.45 5.93 13.93"}, {"state": "CH₃SH", "formula": "CH₄S", "bonded_neighbours_Å": {"H1": "S2 1.34"}, "bader_charges_e": {"H1": -0.06, "S2": 0.02}}]}, "run_times": ["r²SCAN+rVV10 relaxation in our DFT code, with the learned potential PET-MAD choosing the steps, 5 runs (120 to 126 atoms): 58 to 202 s each on 16 vCPUs (AMD EPYC, Intel Xeon).", "r²SCAN+rVV10 single point in our DFT code, with a search for lower electronic states, 5 runs (120 to 126 atoms): 66 to 299 s each on 16 vCPUs (AMD EPYC, Intel Xeon, Intel Xeon 6975P-C, Intel Xeon Platinum 8259CL).", "search for low forms with the learned potential PET-MAD and D3(BJ), 4 runs (122 to 126 atoms): 1,236 to 3,178 s each on 16 vCPUs (AMD EPYC).", "search for low forms with the learned potential PET-MAD and D3(BJ) (120 atoms): 2,287 s on 32 vCPUs (AMD EPYC).", "rev-vdW-DF2 single point in our DFT code, with a search for lower electronic states, 2 runs (120 to 126 atoms): 42 to 117 s each on 16 vCPUs (AMD EPYC, Intel Xeon Platinum 8488C).", "RPBE single point in our DFT code, with a search for lower electronic states, 2 runs (120 to 126 atoms): 30 to 51 s each on 16 vCPUs (AMD EPYC, Intel Xeon).", "HSE06-D3(BJ) single point in our DFT code, with a search for lower electronic states (120 atoms): 12 s on one H200.", "ωB97M-V single point in our DFT code, with a search for lower electronic states (120 atoms): 27 s on one H200.", "HSE06-D3(BJ) single point in our DFT code, with a search for lower electronic states (126 atoms): 17 s on one H100.", "ωB97M-V single point in our DFT code, with a search for lower electronic states (126 atoms): 39 s on one H100.", "search for a molecule's low forms with the learned potential OrbMol-v2 (6 atoms): 11 s on 8 vCPUs (AMD EPYC).", "r²SCAN+rVV10 relaxation of a molecule in our DFT code, with the learned potential OrbMol-v2 choosing the steps (6 atoms): 18 s on 16 vCPUs (AMD EPYC).", "r²SCAN+rVV10 single point of a molecule in our DFT code, with a search for lower electronic states (6 atoms): 41 s on 8 vCPUs (AMD EPYC).", "rev-vdW-DF2 single point of a molecule in our DFT code, with a search for lower electronic states (6 atoms): 25 s on 8 vCPUs (AMD EPYC).", "RPBE single point of a molecule in our DFT code, with a search for lower electronic states (6 atoms): 13 s on 8 vCPUs (AMD EPYC).", "HSE06-D3(BJ) single point of a molecule in our DFT code, with a search for lower electronic states (6 atoms): 25 s on 8 vCPUs (AMD EPYC).", "ωB97M-V single point of a molecule in our DFT code, with a search for lower electronic states (6 atoms): 85 s on 8 vCPUs (AMD EPYC)."]}